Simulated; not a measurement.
{"formula": "MnTiO3", "space_group": "R-3", "property": "relaxed structure and ground state", "method": {"name": "PBE+D3", "program": "dft", "in_general": "The crystal is relaxed with density functional theory in a plane-wave PAW code, using PBE+D3, with spin. That is PBE, a GGA functional, with the D3(BJ) correction for dispersion forces. DFT starts from a learned potential's guess (PET-MAD or PET-OMat) where that lies near the starting structure, and from the starting structure too where the guess goes far. A few collinear magnetic orders are tried wherever a moment survives, and the relaxation keeps the starting symmetry unless such an order lowers it. All this is at 0 K, for perfectly ordered crystals, without zero-point energy, spin–orbit coupling or a Hubbard U."}, "caution": "Some of these results are doubtful; see the notes after them.", "structure": {"cell": {"a": 5.141, "c": 14.307}, "sites": [["Mn", "6c", 0, 0, 0.1378], ["Ti", "6c", 0, 0, 0.3528], ["O", "18f", 0.0139, 0.3721, 0.9225]], "relaxed_in": "PBE+D3", "starting_structure": "a measured one from the Crystallography Open Database", "before_relaxation": {"space_group": "R-3", "cell": {"a": 5.139, "c": 14.286}, "sites": [["Mn", "6c", 0, 0, 0.1398], ["Ti", "6c", 0, 0, 0.3522], ["O", "18f", 0.0133, 0.3759, 0.9241]]}}, "values": {"volume_Å3_per_atom": 10.92, "density_g_per_cm3": 4.59, "formation_energy_eV_per_atom": -2.473, "band_gap_eV": 1.45, "least_direct_gap_eV": 1.53, "magnetic_order": "antiferromagnetic", "net_spin_moment_μB_per_formula_unit": 0.0, "largest_atomic_spin_moment_μB": 3.91}, "measured": ["Measured at an unlisted temperature: a = 5.139 Å and c = 14.286 Å (Liferovich and Mitchell, Physics and Chemistry of Minerals, 2005; COD 9007384). The relaxed volume is 0.2% larger. In the measured cell, the relaxed fractional coordinates put every atom within 0.04 Å of its measured place."], "notes_on_the_results": {"notes": ["Relaxed MnTiO₃: space group R-3, 10 atoms in the primitive cell, 10.92 Å³ per atom, 4.59 g/cm³", "Neighbours: Mn has 6 O (3 at 2.07 and 3 at 2.32 Å) [MnO₆ octahedron, uneven bonds, angles 73 to 104°]. Ti has 6 O (3 at 1.89 and 3 at 2.10 Å) [TiO₆ octahedron, uneven bonds, angles 81 to 102°]. O has 2 Ti at 1.89 and 2.10 Å and 2 Mn at 2.07 and 2.32 Å. The shortest Ti–Ti distance is 3.02 Å, Mn–Ti 3.08 Å and Mn–Mn 3.08 Å.", "Formation energy: −2.473 eV per atom, from antiferromagnetic γ-Mn (space group I4/mmm, not its usual form), ω-Ti (space group P6/mmm; PBE+D3 puts this form 15 meV per atom lower than hcp Ti) and O₂ molecules.", "D3's coefficients for Mn aren't steady in this crystal. As its lengths go from 85% to 102%, their change moves D3's energy by 88 meV per atom, by the program s-dftd3. In our tests of HSE06+D3, crystals in which it moved by over 8 meV per atom typically came out 2% larger in volume than in r²SCAN+rVV10, and others 3% smaller. So this cell and its energy may be false.", "Magnetism: antiferromagnetic, with no net moment. Spins are opposed in all of the Mn–Mn pairs at 3.08 Å and in all at 3.94 Å. The spins form alternating (012) layers, 1.7 to 2.1 Å apart. The moments within atomic spheres, whose radii are about 0.4 of each atom's shortest bond and so grow with it, are Mn ±3.91 μB.", "This is the lowest state found from eight collinear starts. On the structure relaxed from parallel spins, rougher runs with fewer k-points give the states these energies in meV per Mn, by the share of Mn–Mn pairs that are opposed: this order (all at 3.10 Å and all at 3.87 Å), −66; all at 3.10 Å and none at 3.87 Å, −63; 2/3 at 3.10 Å and none at 3.87 Å, −54; 2/3 at 3.10 Å and all at 3.87 Å, −49; parallel, 0. With each relaxed and with the full k-points, this state lies 69 meV per Mn below parallel spins. The list leaves out further states, from −35 up.", "Band gap (PBE+D3): 1.45 eV, indirect, from a point near k = (0.43, −0.03, 0.81) to the zone-boundary point k = (0, 0.5, 1). The least direct gap is 1.53 eV, at a point near k = (0.12, 0.4, 0.62). Here k is in the reciprocal axes of the conventional cell."], "on_the_method": {"caveats": ["D3's coefficients for Mn aren't steady in this crystal. As its lengths go from 85% to 102%, their change moves D3's energy by 88 meV per atom, by the program s-dftd3. In our tests of HSE06+D3, crystals in which it moved by over 8 meV per atom typically came out 2% larger in volume than in r²SCAN+rVV10, and others 3% smaller. So this cell and its energy may be false.", "D3's coefficients change steeply with this crystal's size, which may have given it a false cell, energy, modulus or magnetic order."]}}, "run_times": {"this_calculation": ["PBE+D3 single point, 11 runs (spin-polarised): from 3 s (10 atoms, 4×4×4 k-mesh, light settings) to 35 s (10 atoms, 432 k-points) on 4 vCPUs (AMD EPYC), summing to 95 s.", "PBE+D3 relaxation, 2 runs (10 atoms, 98 k-points, spin-polarised): 55 s (18 steps) and 2.4 min (27 steps) on 4 vCPUs (AMD EPYC).", "PBE+D3 single point with band energies (10 atoms, 432 k-points, bands at 91 k-points, spin-polarised): 10 s on 16 vCPUs (AMD EPYC).", "PBE+D3 single point with band energies, 2 runs (10 atoms, 432 k-points, spin-polarised): 29 s (bands at 38 k-points) and 38 s (bands at 15 k-points) on 4 vCPUs (AMD EPYC).", "s-dftd3, D3 dispersion energies at several volumes (10 atoms): 1 s on 4 vCPUs (AMD EPYC).", "Together these used 27 vCPU-minutes."]}}